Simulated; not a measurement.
{"formula": "Pt7SnSi2", "space_group": "I4/mmm", "property": "orbital make-up of the electronic states", "method": {"name": "r²SCAN, with Löwdin's projections of the states", "program": "our DFT code", "known_error": "In our tests on 61 crystals, our DFT code and VASP agreed within 0.05 eV on a centre and 1 point on a share nine times in ten, but another choice of orbitals often changes a share by 10 to 60% of itself, and typically moves a centre by 0.1 eV, or by 0.3 for an early metal's d and 0.7 for a metal's p."}, "notes": ["Our DFT code projects the states on free atoms' orbitals, made orthogonal by Löwdin's method, and our own script averages over energy, so counts and shares are approximate.", "A shell's centre is the mean energy of the middle 80% of its filled states, over all its element's atoms, and its marks are the means around their 10% and 90% points. Its count includes its share of the bonds, so a formally empty shell has one too.", "Energies are from the Fermi level, and states are counted down to −12 eV, or −17 for Sn 5s, Sn 5p and Si 3p. A shell may have gaps between its marks, so its centre is a mean and needn't be a level. Weight in a distant band can pull a mark far out, and the centre too.", "Densities of states are of both spins, and are converged to about 5%, except beside narrow peaks and in dips. Those at the Fermi level are averaged over about 0.1 eV, so beside a steep edge they take in its tail.", "The rest of the states lies in shells that aren't named, such as most elements' outer s, or in no orbital, as between the atoms. Most metals' empty p shells aren't projected on, so their neighbours' counts and shares take in part of that weight.", "These states are calculated without spin–orbit coupling, which would split Pt 5d and Sn 5p."], "structure": {"cell": {"a": 3.98, "c": 19.929}, "sites": [["Pt", "2a", 0, 0, 0], ["Pt", "4d", 0, 0.5, 0.25], ["Pt", "8g", 0, 0.5, 0.1056], ["Sn", "2b", 0, 0, 0.5], ["Si", "4e", 0, 0, 0.1759]], "relaxed_in": "r²SCAN", "starting_structure": "a calculated one from the Alexandria database"}, "values": {"filled_shells": {"Pt 5d": {"electrons_per_atom": 9.0, "centre_eV": -3.83, "lower_mark_eV": -6.4, "upper_mark_eV": -1.6}, "Sn 5s": {"electrons_per_atom": 1.4, "centre_eV": -8.42, "lower_mark_eV": -10.5, "upper_mark_eV": -1.5}, "Sn 5p": {"electrons_per_atom": 2.6, "centre_eV": -5.11, "lower_mark_eV": -7.7, "upper_mark_eV": -1.4}, "Si 3p": {"electrons_per_atom": 2.8, "centre_eV": -5.51, "lower_mark_eV": -7.7, "upper_mark_eV": -1.6}}, "states_at_the_fermi_level_per_eV_per_atom": 0.33, "mean_states_per_eV_per_atom_in_ranges_from_the_fermi_level": {"−1.5 to 0 eV": 0.45, "−0.3 to 0 eV": 0.31, "0 to 0.3 eV": 0.29, "0 to 1.5 eV": 0.34}, "shares_at_the_fermi_level_percent": {"Pt 5d": 56, "Si 3p": 14, "Sn 5p": 7, "Sn 5s": 3, "the rest": 20}, "states_at_the_fermi_level_per_eV_per_atom_of_its_element": {"Pt 5d": 0.26, "Sn 5s": 0.096, "Sn 5p": 0.23, "Si 3p": 0.22}}, "ground_state": {"method": "r²SCAN", "program": "our DFT code", "energy_above_hull_meV_per_atom": 5, "magnetic_order": "none"}, "notes_on_the_results": {"notes": ["Within 1.5 eV of the Fermi level the density of states, per eV and atom and averaged over about 0.1 eV, is highest (0.72) at −1.30 eV. Within 1.5 eV of the Fermi level it is lowest (0.18) at +0.45 eV."]}, "run_times": {"this_property": ["Our DFT code, r²SCAN single point with density of states (10 atoms, 9×9×9 k-mesh, 17×17×17 k-mesh for the density of states): 31 s on 16 vCPUs (AMD EPYC)."]}}